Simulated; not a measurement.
{"formula": "Li3Cu4SnO8", "space_group": "C2/m", "property": "relaxed structure and formation energy", "method": {"name": "r²SCAN", "program": "dft", "known_error": "On oxides and halides in our tests, it missed measured formation enthalpies by 0.07 eV per atom and volumes by 1% on average. Its competing phases and elements may have used any of our builds. Put on one zero, their energies agreed within 0.13 meV per atom in nine of ten, but about one magnetic run in fifty ended in another state."}, "notes": ["A learned potential took the relaxation's first steps, and DFT finished it. No distortion of lower symmetry was looked for, except any that an order of spins or orbitals brings, so the crystal may be unstable against one.", "The values with spin–orbit coupling rest on a further run, with no atom moved and the spins started along c. All the others leave it out.", "The hull is built from a list of measured and predicted phases of these elements, in the same method. Most of those were relaxed by a learned potential and then loosely by DFT, which in a few left the potential's cell as it was.", "In our tests the cohesive energies of 22 transition metals missed by 0.4 eV per atom on average, and a compound carries its elements' errors in proportion.", "The states at the Fermi level are averaged over about 0.1 eV.", "A label such as Li1 counts that element's sites, in the structure's order.", "The formation energy is relative to bcc Li, fcc Cu, grey Sn and O₂ molecules.", "Our list of phases has no other structure of this formula, so none was compared.", "The relaxed crystal is itself among the listed phases, one from the Materials Project.", "Without a U, r²SCAN can turn an insulating oxide or halide with moments into a metal.", "r²SCAN can give a metal moments that are too large, or that the real one lacks, and can choose the wrong order."], "caution": "Some of these results are doubtful; see the notes after them.", "values": {"formation_energy_eV_per_atom": -1.329, "energy_above_hull_meV_per_atom": 53, "cohesive_energy_eV_per_atom": 4.22, "band_gap_eV": 0.0, "states_at_fermi_level_per_eV_per_atom": 0.11, "unenhanced_sommerfeld_coefficient_mJ_per_K2_per_mol_of_atoms": 0.27, "density_g_per_cm3": 5.58, "volume_Å3_per_atom": 9.71, "magnetic_order": "antiferromagnetic", "kind_of_order_is_decided_in_this_method": false, "net_moment_μB_per_formula_unit": 0.0, "formation_energy_with_spin_orbit_eV_per_atom": -1.328, "band_gap_with_spin_orbit_eV": 0.0, "states_at_fermi_level_with_spin_orbit_per_eV_per_atom": 0.12, "dimensions_of_bonding": 3, "is_polar": false, "nearest_neighbours_Å": {"Cu–O": 1.92, "Li–O": 2.04, "Sn–O": 2.05}, "neighbours": {"Li1": "6 O (4 at 2.04 and 2 at 2.65 Å) [LiO₆ octahedron, uneven bonds, angles 84 to 96°]", "Li2": "6 O (2 at 2.13, 2 at 2.16 and 2 at 2.21 Å) [LiO₆ octahedron, angles 82 to 98°]", "Cu1": "4 O at 1.92 Å [CuO₄ square]", "Cu2": "6 O (2 at 1.93 and 4 at 2.16 Å) [CuO₆ octahedron, uneven bonds]", "Cu3": "6 O (2 at 1.94, 2 at 1.95 and 2 at 2.61 Å) [CuO₄ square, angles 85 to 95°]", "Sn": "6 O (4 at 2.05 and 2 at 2.09 Å) [SnO₆ octahedron, angles 82 to 98°]", "O1": "3 Cu (1 at 1.93 and 2 at 1.95 Å) and 2 Li at 2.21 Å", "O2": "2 Cu at 1.94 Å, 1 Sn at 2.09 Å and 3 Li (2 at 2.16 and 1 at 2.65 Å)", "O3": "3 Cu (1 at 1.92, 1 at 2.16 and 1 at 2.61 Å), 2 Li at 2.04 and 2.13 Å and 1 Sn at 2.05 Å"}, "shortest_distances_of_other_pairs_Å": {"Li–Li": 2.86, "Li–Cu": 2.86, "Cu–Cu": 2.86, "Cu–Sn": 2.86, "Li–Sn": 3.09}, "lowest_mixture_of_other_formulas": [{"formula": "CuO", "space_group": "C2/c", "share_of_atoms": 0.375, "formation_energy_eV_per_atom": -0.771, "structure_is_from": "the Materials Project"}, {"formula": "Li2SnO3", "space_group": "C2/c", "share_of_atoms": 0.375, "formation_energy_eV_per_atom": -2.061}, {"formula": "LiCuO2", "space_group": "P2_1/c", "share_of_atoms": 0.25, "formation_energy_eV_per_atom": -1.28, "structure_is_from": "OQMD"}], "energy_above_that_mixture_meV_per_atom": 53}, "structure": {"cell": {"a": 10.945, "b": 5.725, "c": 5.731, "beta": 120.13}, "sites": [["Li", "2a", 0, 0, 0], ["Li", "4f", 0.25, 0.25, 0.5], ["Cu", "2b", 0, 0.5, 0], ["Cu", "2c", 0, 0, 0.5], ["Cu", "4e", 0.25, 0.25, 0], ["Sn", "2d", 0, 0.5, 0.5], ["O", "4i", 0.2025, 0, 0.7374], ["O", "4i", 0.28, 0, 0.2507], ["O", "8j", 0.0257, 0.2639, 0.2588]], "relaxed_in": "r²SCAN", "before_relaxation": {"source": "a calculated one from the Materials Project", "space_group": "C2/m", "cell": {"a": 11.059, "b": 5.816, "c": 5.827, "beta": 121.15}, "sites": [["Li", "2a", 0, 0, 0], ["Li", "4f", 0.25, 0.25, 0.5], ["Cu", "2b", 0, 0.5, 0], ["Cu", "2c", 0, 0, 0.5], ["Cu", "4e", 0.25, 0.25, 0], ["Sn", "2d", 0, 0.5, 0.5], ["O", "4i", 0.2044, 0, 0.7415], ["O", "4i", 0.2742, 0, 0.2438], ["O", "8j", 0.0251, 0.2663, 0.2594]]}}, "notes_on_the_results": {"notes": ["Through its 6 O, Li1 shares edges with 4 Li and 8 Cu, and corners with 6 Sn. Through its 6 O, Li2 shares edges with 4 Li, 4 Cu and 2 Sn, and corners with 8 Cu. Through its 4 O, Cu1 shares edges with 2 Li and 2 Sn, and corners with 4 Li and 8 Cu (Cu–O–Cu 84 to 166°). Through its 6 O, Cu2 shares edges with 6 Li, 4 Cu and 2 Sn, and corners with 4 Cu (Cu–O–Cu 166°). Through its 6 O, Cu3 shares edges with 4 Li, 4 Cu and 2 Sn, and corners with 6 Li and 2 Cu (Cu–O–Cu 84°). Through its 6 O, Sn shares edges with 4 Li and 8 Cu, and corners with 6 Li.", "The magnetic order is undecided, since the lowest states are too close to rank with confidence.", "In its magnetic order, a distortion shifts atoms by up to 0.01 Å, which is averaged out in the structure that is given."]}, "run_times": {"relaxation_and_ground_state": ["The learned potential PET-MAD, first guess at the structure, which DFT may not use (16 atoms): 13 s on 4 vCPUs (AMD EPYC).", "r²SCAN single point, 2 runs (16 atoms): 12 s (120 k-points, light settings) and 22 s (60 k-points, spin-polarised) on 4 vCPUs (Intel Xeon).", "r²SCAN single point, 18 runs (spin-polarised): from 3 s (16 atoms, 120 k-points, light settings) to 47 s (32 atoms, 288 k-points) on 16 vCPUs, summing to 5.3 min.", "r²SCAN relaxation, 3 runs (spin-polarised): from 33 s (16 atoms, 245 k-points, 6 steps) to 54 s (32 atoms, 288 k-points, 6 steps) on 16 vCPUs, summing to 2.3 min.", "r²SCAN single point with band energies (32 atoms, 288 k-points, bands at 209 k-points, spin-polarised): 75 s on 16 vCPUs (AMD EPYC).", "r²SCAN single point with density of states (32 atoms, 75 k-points, 600-point k-mesh for the density of states, spin-polarised): 2.2 min on 16 vCPUs (Intel Xeon).", "r²SCAN+SOC single point with density of states (32 atoms, 75 k-points, 600-point k-mesh for the density of states): 4.8 min on 16 vCPUs (Intel Xeon).", "Together these used 4.3 vCPU-hours."]}}